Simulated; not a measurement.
{"formula": "Sr3In2As4", "space_group": "Pnnm", "property": "effective masses", "method": {"name": "r²SCAN+rVV10 without spin–orbit coupling or phonons, as the bare bands' conductivity masses, averaged over each edge's carriers at 300 K", "program": "The DFT code and BoltzTraP2 26.3.1", "known_error": "In our tests against HSE06 with spin–orbit coupling, r²SCAN's mean masses were 8% off for the electrons of 12 semiconductors and 13% off for the holes of nine, which were mostly too light."}, "notes": ["A carrier's mass is the harmonic mean over directions.", "The distance to the next band is the least at one k-point, among the states within 0.1 eV of the edge.", "A density-of-states mass gives the effective density of states at 300 K, and can lie under the conductivity mass where a band isn't parabolic.", "Spin–orbit coupling on its heavy atoms can change the masses markedly."], "caution": "The crystal's structure or ground state is in some doubt; see the notes after the results.", "values": {"electron_mass_mₑ": 0.11, "electron_masses_by_direction_mₑ": {"along c": 0.091, "along a": 0.11, "along b": 0.13}, "electron_density_of_states_mass_mₑ": 0.096, "effective_density_of_conduction_states_at_300_K_per_cm3": 7.5e+17, "conduction_bottom_at": "Γ", "distance_to_the_next_conduction_band_eV": 0.32, "hole_mass_mₑ": 0.51, "hole_masses_by_direction_mₑ": {"along c": 0.33, "along b": 0.6, "along a": 0.8}, "hole_density_of_states_mass_mₑ": 0.71, "effective_density_of_valence_states_at_300_K_per_cm3": 1.5e+19, "valence_top_at": "Γ", "distance_to_the_next_valence_band_eV": 0.0}, "structure": {"cell": {"a": 6.951, "b": 16.661, "c": 4.433}, "sites": [["Sr", "2a", 0, 0, 0], ["Sr", "4g", 0.2914, 0.1982, 0], ["In", "4g", 0.1363, 0.4144, 0], ["As", "4g", 0.2384, 0.8327, 0], ["As", "4g", 0.2431, 0.569, 0]], "relaxed_in": "r²SCAN+rVV10", "starting_structure": "a calculated one from the Alexandria database"}, "ground_state": {"method": "r²SCAN+rVV10", "program": "dft", "energy_above_hull_meV_per_atom": 0, "magnetic_order": "none"}, "notes_on_the_results": {"notes": ["The remaining notes are on the crystal's structure and ground state.", "Learned potentials relaxed some other structures of this formula and put them higher, and DFT didn't calculate them, so one may still be lower.", "At its size, the gap in r²SCAN+rVV10 is typically 20 to 40% too narrow, by our tests, and can be under half the real one."]}, "run_times": {"this_property": ["r²SCAN+rVV10 single point with band energies, 6 runs (18 atoms, 48 k-points): from 15 s (bands at 27 k-points) to 50 s (bands at 320 k-points) on 16 vCPUs (AMD EPYC), summing to 3.3 min.", "BoltzTraP2, band interpolation and Boltzmann transport (18 atoms, 6 bands, 372 irreducible k-points): 8 s on 4 vCPUs (AMD EPYC).", "Together these used 53 vCPU-minutes."]}}